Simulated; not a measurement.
{"formula": "NaEuAsS4", "space_group": "Ama2", "property": "magnetic ground state among collinear orders", "method": {"name": "r²SCAN", "program": "dft", "known_error": "On compounds whose moments are Eu's in our tests, it told rightly whether a magnet has a net moment or is an antiferromagnet in 40 of 65, gave a net moment to 25 of the 51 antiferromagnets, and gave moments to all 6 that have no magnetic order. Its competing phases and elements may have used one too. Put on one zero, their energies agreed within 0.13 meV per atom in nine of ten, but about one magnetic run in fifty ended in another state."}, "notes": ["The moments are spins alone, and a site's is that within a sphere whose radius is about 0.4 of its atom's shortest bond.", "r²SCAN can make the volume of a compound of divalent Eu 5% too small.", "r²SCAN puts europium's filled 4f states too high, so the real gap may be much wider than r²SCAN's."], "caution": "Some of these results are doubtful; see the notes after them.", "structure": {"cell": {"a": 9.979, "b": 9.964, "c": 6.784}, "sites": [["Na", "4b", 0.25, 0.1871, 0], ["Eu", "4a", 0, 0, 0.449], ["As", "4b", 0.25, 0.2836, 0.4741], ["S", "4b", 0.25, 0.0892, 0.6277], ["S", "4b", 0.25, 0.4353, 0.7102], ["S", "8c", 0.0688, 0.2847, 0.2927]], "relaxed_in": "r²SCAN", "starting_structure": "a measured one from the Crystallography Open Database"}, "values": {"magnetic_order": "antiferromagnetic", "kind_of_order_is_decided_in_this_method": true, "net_moment_μB_per_formula_unit": 0.0, "site_moments_μB": {"Eu": [6.77, -6.77]}, "list_of_orders": [{"order": "the ground state's order (spins opposed in none of the Eu–Eu pairs at 4.99 Å and all at 6.03 Å)", "energy_meV_per_magnetic_atom": -5.2}, {"order": "spins opposed in half of the Eu–Eu pairs at 4.99 Å and all at 6.03 Å", "energy_meV_per_magnetic_atom": -4.7}, {"order": "spins opposed in all of the Eu–Eu pairs at 4.99 Å and none at 6.03 Å", "energy_meV_per_magnetic_atom": -4.3}, {"order": "spins opposed in all of the Eu–Eu pairs at 4.99 Å and half at 6.03 Å", "energy_meV_per_magnetic_atom": -4.2}, {"order": "parallel spins", "energy_meV_per_magnetic_atom": 0}]}, "ground_state": {"method": "r²SCAN", "program": "dft", "energy_above_hull_meV_per_atom": 14}, "notes_on_the_results": {"notes": ["By their coarse meshes of k-points, the list's energies can be several meV off.", "Spins are parallel out to 4.99 Å, and opposed in all of the Eu–Eu pairs at 6.03 Å and in none at 6.78 Å. The spins form alternating (010) layers, 5.0 Å apart. The pairs that S bridges at over 140° are Eu–S–Eu at 6.03 Å (143°), all opposed.", "This is the lowest state found from nine collinear starts. The list's distances and energies, per Eu, are from rougher runs with fewer k-points, on the structure relaxed from parallel spins. With the full k-points, and relaxed only where that promised a gain, this state lies 5.5 meV per Eu below parallel spins. Relaxing this order promised next to no gain, so its structure is the one to which the parallel start relaxed. The list leaves out further states, from −4.0 up."]}}